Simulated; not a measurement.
{"formula": "Sr3Ge2B6O16", "space_group": "P-1", "property": "point defect", "of": {"defect": "Sr vacancy", "site": ["Sr", "1a", 0, 0, 0]}, "method": {"name": "r²SCAN supercell at one k-point, searched from several starting structures in PBEsol, corrected for its size, and set against HSE06's band edges", "program": "VASP 6.6.1, with our DFT code for the band edges and the permittivity, and pydefect 0.10.1 for the correction"}, "notes": ["Each charge's spin was chosen at a k-point that splits degenerate levels, and in PBEsol unless another came close there, so a higher one may be the true one. Only the nearest neighbours are listed, so longer bonds may be left out.", "The remaining notes are on the crystal's structure and ground state.", "The gap in r²SCAN is typically 20 to 30% too narrow, by our tests."], "caution": "Some of these results are doubtful; see the notes after them.", "values": {"stable_charges": null, "transition_levels": null, "formation_energy_with_fermi_level_at_valence_band_top_eV": null, "formation_energy_with_fermi_level_in_mid_gap_eV": null}, "structure": {"cell": {"a": 5.005, "b": 7.343, "c": 8.483, "alpha": 76.49, "beta": 77.2, "gamma": 89.74}, "sites": [["Sr", "1a", 0, 0, 0], ["Sr", "2i", 0.0967, 0.593, 0.7575], ["Ge", "2i", 0.2991, 0.1856, 0.553], ["B", "2i", 0.2707, 0.7422, 0.3042], ["B", "2i", 0.46, 0.3117, 0.9606], ["B", "2i", 0.4611, 0.0903, 0.2409], ["O", "2i", 0.0293, 0.3074, 0.6406], ["O", "2i", 0.1869, 0.3216, 0.9883], ["O", "2i", 0.266, 0.1827, 0.3535], ["O", "2i", 0.2935, 0.9639, 0.6885], ["O", "2i", 0.3312, 0.9347, 0.2043], ["O", "2i", 0.3748, 0.6112, 0.1974], ["O", "2i", 0.3871, 0.704, 0.454], ["O", "2i", 0.409, 0.7719, 0.9147]], "relaxed_in": "r²SCAN", "starting_structure": "a measured one from the Crystallography Open Database"}, "ground_state": {"method": "r²SCAN", "program": "our DFT code", "energy_above_hull_meV_per_atom": 0, "magnetic_order": "none"}, "notes_on_the_results": {"notes": ["Charges from +2 to −2 were calculated, in a supercell of 108 atoms whose images lie 10.2 Å apart. There, at one mean-value k-point, away from Γ, VASP relaxed 45 defect structures with PBEsol, and then, with r²SCAN, the best at each charge that the defect held. A relaxation stops, often at its first step in the second functional, once it is predicted to gain under 4 meV more in the first or 8 meV in the second, and that gain is counted. One that runs out of steps may have up to 50 meV left. The size correction (after Kumagai and Oba) uses a static permittivity of 7.4 to 9.2 by axis. Of two sites it is on the one that is lowest at a charge of −2, by 0.78 eV in PBEsol. Its other charges were started only there, and on another site its levels may differ.", "The band edges are HSE06's, by our DFT code, 6.6 eV apart. Aligned by the mean electrostatic potential, HSE06's valence-band top lies 0.87 eV below r²SCAN's, and its conduction-band bottom 0.36 eV above r²SCAN's, whose gap is 5.38 eV with the supercell's settings. Unless it is said below, a deep level stays put while those edges move, so its depth changes by that edge's shift.", "The defect's levels aren't settled, since at a charge of +1 and 0 a run didn't finish or didn't settle.", "The study goes on without counting those runs of the defect, so none of the numbers below is settled. As the Fermi level rises through the gap, the defect's charge goes from +2 to −1, then −2. (+2/−1) isn't settled: it comes out 0.86 eV above the valence-band top and 5.75 eV below the conduction-band bottom, but would move towards the trapped hole's level by as much as that one is too deep, divided by its change of charge. The crossing (+2/−2) doesn't depend on that, and lies 1.22 eV above the valence-band top. (−1/−2) lies 2.29 eV above the valence-band top and 4.32 eV below the conduction-band bottom: its hole traps itself on a single O (one with 1 B and 2 Sr neighbours). That comes from the closed shell's own orbital, counted from the band edge, which avoids the self-interaction that spreads such a carrier. This level moves with that edge, so HSE06's shift is no part of its depth.", "At a charge of −2, its 8 nearest O (at first 2.52 to 2.80 Å away) move about 0.15 Å outwards. At a charge of +2, with two unpaired electrons and 96% of the atoms' spin on two O, one O atom nearby moves 2.5 Å, into the empty site, and then has 1 O at 1.22 Å, while one other O atom moves 1.5 Å towards the site. At a charge of −1 the defect has the trapped hole. 71% of its orbital is on one O, with 20% on another O nearby. The first O's bond to B, of 1.32 Å, lengthens by 0.04 Å, and its 2 bonds to Sr, of 2.38 to 2.44 Å, lengthen by between 0.21 and 0.34 Å. The O moves 0.37 Å relative to those neighbours.", "Formation energy, not settled: 1.02 eV with the Fermi level in mid-gap (2.75 eV at the valence-band top and −5.59 eV at the conduction-band bottom), under the conditions of growth that favour the defect most, with a chemical potential, counted from the element at 0 K, of −6.21 eV for Sr, in equilibrium with O₂ gas at 1000 K and 1 bar, solid SrB₄O₇ from the Materials Project and solid GeO₂ from the Materials Project. Under the conditions that favour it least, it costs 2.20 eV more. Where the energy is below zero, the defect would form until it had moved the Fermi level.", "At a charge of −1 the defect can capture an electron from the conduction-band bottom, which frees 4.32 eV. Its luminescence isn't settled, since its levels aren't, so these numbers are only for information. The atoms then move, by 2.8 amu^½ Å in mass-weighted distance, and give 1.44 eV to phonons, so the emission peaks at 2.87 eV. Of that relaxation, 0.39 eV is the correction for the cell's size, mostly for the ions' polarisation beyond it. The motion and its forces are only those within the cell. By the forces that set off that motion, the phonons' mean energy is 93 meV, and so the Huang–Rhys factor is 16. That makes the band 0.86 eV wide at half its height in the cold, and 0.89 eV at 300 K. The two states' parabolas cross 1.4 eV up, which is the classical barrier to capture without light. Any error in HSE06's gap passes into these energies.", "At a charge of +2, +1 and 0 at least one starting structure didn't settle, or rearranged the whole cell, and is left out. At a charge of 0 or above, the vacancy's holes can bond the anions around it in many ways. So further starting structures brought those anions together, or moved one towards the empty site. The most promising new structures, if any, were also relaxed in r²SCAN, and count where it finds them clearly lower. A still lower one isn't ruled out."], "on_the_method": {"known_error": "This sort of defect wasn't checked systematically, but donors' levels deeper than 0.1 eV were 0.4 eV from measured ones on average, and anion vacancies' 0.6 eV; formation energies were 0.5 eV off for Schottky and Frenkel pairs, nearly all in halides, and a like calculation of neutral oxygen vacancies was 0.8 eV off."}}, "run_times": {"this_property": ["Our DFT code, r²SCAN single point (27 atoms, 36 k-points): 20 s on 4 vCPUs (Intel Xeon).", "Our DFT code, HSE06 single point with band energies (27 atoms, 24 k-points, bands at 1 k-point): 2.9 min on 16 vCPUs (Intel Xeon).", "Our DFT code, r²SCAN single point with band energies (27 atoms, 72 k-points, bands at 4 k-points): 16 s on 16 vCPUs (Intel Xeon).", "Our DFT code, r²SCAN DFPT Γ-point phonons, permittivity and Born charges with their ground state (27 atoms, 36 k-points, further k-points of its own for the field's response): 73 s on 16 vCPUs (AMD EPYC).", "pydefect, finite-size charge corrections, 37 runs: 2 to 5 s each on 4 vCPUs, summing to 1.7 min.", "Its runs, timed or not, include those on the perfect crystal, and any on an element, but not those behind its hull of competing phases."]}}